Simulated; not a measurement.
{"material": "amorphous Dy₀.₈Al₀.₂O₁.₀₉N₀.₂₇ on InGaAs₂", "family": "amorphous insulators on silicon, germanium and other cubic channels", "design": {"channel": "InGaAs2", "host": "Dy", "guest": "Al", "share": 0.2, "nitrogen": 0.2}, "what": "one periodic stack of amorphous Dy₀.₈Al₀.₂O₁.₀₉N₀.₂₇ and InGaAs₂(001), with two interfaces", "formula": "Al12Dy48Ga24In24As40N18O75", "method": "A stack is periodic, with two abrupt interfaces on InGaAs₂(001), and has no native oxide, interlayer, hydrogen or fixed charge. Both of the channel's faces end in Ga and In. The insulator has just enough extra anions to take the electrons of the faces' cut bonds. The channel is an unstrained, ordered cell of eight atoms, and not a random alloy. The insulator was melted and quenched between the faces by the learned potential PET-MAD, with every mass set to 25 u, under restraints that keep the channel whole, its back bonds free of anions, the anions apart and the film unpolarised. Then r²SCAN relaxed it for up to about eight steps at one k-point, with the channel's inner planes held, and lined up the two sides by the potentials at their atoms. The insulator's edges are medians over 6 cells of the glass alone, which PET-MAD quenched and r²SCAN relaxed. They are from PBE0 with 1/ε∞ of exact exchange, in one snapshot of PET-MAD's zero-point and 300 K vibrations. The channel's edges are HSE06's at r²SCAN's lattice, with the valence edge raised as spin–orbit coupling raises r²SCAN's. The code is our DFT code, but for the channel's lattice and spin–orbit shift and the glass's ε∞, which are VASP's.", "check_against_measurements": {"summary": "This method failed its check, against internal photoemission from one group on 12 channels and photoemission from seven groups on silicon. Between channels, a change in the insulator's conduction edge over the channel's valence edge was 0.68 eV off (root mean square), where 0.5 was allowed and predicting no change gives 0.70. A change of insulator was 0.69 eV off for electrons, against 0.64, and 0.87 for holes, against 0.92. Without silica, both were about twice as far off as predicting no change. Against internal photoemission, the conduction edges of insulators other than silica lay 0.5 eV too low on silicon, on average, and 0.5 eV too high on germanium. Barriers for holes were 0.7 eV too high on average, and Al₂O₃'s and HfO₂'s on silicon 0.9 to 2.3 eV too high. Nine of the alloy channels weren't compared, SiGe among them. The channel's gap, which the barrier for electrons subtracts, is unchecked, as are the density, the permittivity and the bonds.", "properties": {}}, "known_limit": "Where our DFT code holds a lanthanide's 4f shell in the core, it uses pslibrary's PAW files with an added f projector. That projector was set by agreement with VASP, so a repeat in VASP isn't wholly independent.", "caveats": ["The potential feels no long-range field, and it sets where the ions near the interface end up, and so the interface's dipole. Melting eight pairs again in r²SCAN moved their mean barriers by up to 0.7 eV, and the standard errors leave that out.", "A stack has a gap if r²SCAN gives it over 0.3 eV at its one k-point. The others are averaged in, and the mean is unsound if they are the majority.", "The learned potential treated Dy as Y. DFT has Dy with its 4f shell in the core, so the edges leave out any 4f levels.", "By our own rule, a cell is partly crystallised if its cations' strongest Bragg peak is over half a perfect crystal's. Glassy ones have 0.15 to 0.4 of it, and some lie between.", "The hybrid's gaps of these glasses can miss those of real films by about 2 eV either way. Silica's is 9.9 eV against a measured 8.9 (Afanas'ev and Stesmans, 2000)."], "this_stack": {"electron_barrier_ev": 1.926, "hole_barrier_ev": 1.608, "r2scan_gap_at_one_k_point_ev": 1.2}, "mean_of_all_stacks": {"electron_barrier_ev": 2.223, "hole_barrier_ev": 1.313, "percent_with_a_gap": 100.0}, "partly_crystallised": false, "strongest_bragg_peak_of_the_cations": 0.152, "mean_atom_of_the_channel_faces": {"bonds_to_insulator_anions": 1.75, "bonds_to_insulator_cations": 0.125, "bonds_along_the_face": 0.0, "share_with_under_four_bonds": 0.25}, "largest_force_left_ev_angstrom": 0.076, "quench_ps": 13.8, "structure_from_learned_potential": {"lattice_angstrom": [[11.782, 0.0, 0.0], [0.0, 11.782, 0.0], [0.0, 0.0, 33.646]], "sites_fractional": [["Ga", 0.9845, 0.0064, 0.4341], ["In", 0.2945, 0.3282, 0.4495], ["Ga", 0.0246, 0.5522, 0.4475], ["In", 0.2462, 0.7666, 0.4405], ["Ga", 0.4667, 0.004, 0.4431], ["In", 0.7068, 0.2072, 0.442], ["Ga", 0.523, 0.49, 0.4424], ["In", 0.6854, 0.7012, 0.4362], ["As", 0.1162, 0.3909, 0.401], ["As", 0.369, 0.1444, 0.3992], ["As", 0.109, 0.8796, 0.3936], ["As", 0.3871, 0.6249, 0.3999], ["As", 0.6234, 0.3682, 0.3951], ["As", 0.8736, 0.134, 0.3931], ["As", 0.5987, 0.8764, 0.3982], ["As", 0.8792, 0.6348, 0.4], ["Ga", 0.0029, 0.2561, 0.3512], ["In", 0.2509, 0.0068, 0.3523], ["Ga", 0.9962, 0.7517, 0.3513], ["In", 0.2532, 0.5046, 0.3522], ["Ga", 0.4958, 0.248, 0.3521], ["In", 0.7444, 0.9936, 0.3513], ["Ga", 0.4948, 0.7476, 0.3517], ["In", 0.7566, 0.5011, 0.3519], ["As", 0.1151, 0.125, 0.3064], ["As", 0.385, 0.375, 0.3064], ["As", 0.1151, 0.625, 0.3064], ["As", 0.385, 0.875, 0.3064], ["As", 0.6151, 0.125, 0.3064], ["As", 0.885, 0.375, 0.3064], ["As", 0.6151, 0.625, 0.3064], ["As", 0.885, 0.875, 0.3064], ["Ga", 0.0, 0.0, 0.2626], ["In", 0.25, 0.25, 0.2626], ["Ga", 0.0, 0.5, 0.2626], ["In", 0.25, 0.75, 0.2626], ["Ga", 0.5, 0.0, 0.2626], ["In", 0.75, 0.25, 0.2626], ["Ga", 0.5, 0.5, 0.2626], ["In", 0.75, 0.75, 0.2626], ["As", 0.1151, 0.375, 0.2189], ["As", 0.385, 0.125, 0.2189], ["As", 0.1151, 0.875, 0.2189], ["As", 0.385, 0.625, 0.2189], ["As", 0.6151, 0.375, 0.2189], ["As", 0.885, 0.125, 0.2189], ["As", 0.6151, 0.875, 0.2189], ["As", 0.885, 0.625, 0.2189], ["Ga", 0.0, 0.25, 0.1751], ["In", 0.25, 0.0, 0.1751], ["Ga", 0.0, 0.75, 0.1751], ["In", 0.25, 0.5, 0.1751], ["Ga", 0.5, 0.25, 0.1751], ["In", 0.75, 0.0, 0.1751], ["Ga", 0.5, 0.75, 0.1751], ["In", 0.75, 0.5, 0.1751], ["As", 0.1151, 0.125, 0.1313], ["As", 0.385, 0.375, 0.1313], ["As", 0.1151, 0.625, 0.1313], ["As", 0.385, 0.875, 0.1313], ["As", 0.6151, 0.125, 0.1313], ["As", 0.885, 0.375, 0.1313], ["As", 0.6151, 0.625, 0.1313], ["As", 0.885, 0.875, 0.1313], ["Ga", 0.0003, 0.9998, 0.0898], ["In", 0.253, 0.2511, 0.0858], ["Ga", 0.0063, 0.496, 0.0863], ["In", 0.2518, 0.7495, 0.0891], ["Ga", 0.4985, 0.9994, 0.0872], ["In", 0.7546, 0.2476, 0.0882], ["Ga", 0.4997, 0.4987, 0.0894], ["In", 0.7552, 0.749, 0.0869], ["As", 0.1303, 0.3843, 0.0368], ["As", 0.3949, 0.1297, 0.042], ["As", 0.1326, 0.8943, 0.0471], ["As", 0.37, 0.6103, 0.0452], ["As", 0.62, 0.3776, 0.0491], ["As", 0.8823, 0.1134, 0.0439], ["As", 0.6173, 0.8776, 0.042], ["As", 0.8937, 0.6237, 0.041], ["Ga", 0.039, 0.2126, 0.0127], ["In", 0.2516, 0.0329, 0.9947], ["Ga", 0.0255, 0.7576, 0.0099], ["In", 0.3011, 0.4688, 0.9841], ["Ga", 0.5172, 0.2564, 0.9985], ["In", 0.7145, 0.0326, 0.9949], ["Ga", 0.5267, 0.7058, 0.0158], ["In", 0.7305, 0.5106, 0.0027], ["O", 0.3394, 0.9558, 0.5576], ["Al", 0.2989, 0.7758, 0.8261], ["O", 0.0862, 0.0838, 0.769], ["Al", 0.4253, 0.2708, 0.8731], ["Dy", 0.308, 0.4862, 0.7839], ["Dy", 0.884, 0.9223, 0.6011], ["O", 0.2278, 0.3003, 0.7631], ["N", 0.4431, 0.3862, 0.4782], ["N", 0.4422, 0.3695, 0.9709], ["O", 0.3403, 0.3733, 0.8458], ["O", 0.7997, 0.2062, 0.6925], ["O", 0.0676, 0.2478, 0.8464], ["N", 0.3302, 0.8019, 0.6512], ["O", 0.9067, 0.5011, 0.7572], ["O", 0.0256, 0.2307, 0.5399], ["Dy", 0.5271, 0.7148, 0.7673], ["O", 0.1426, 0.8057, 0.8119], ["N", 0.2407, 0.0243, 0.8278], ["Dy", 0.2656, 0.3573, 0.6912], ["Dy", 0.9874, 0.3763, 0.7975], ["O", 0.1209, 0.8276, 0.7212], ["Dy", 0.1931, 0.8678, 0.5983], ["N", 0.2542, 0.3042, 0.6263], ["Dy", 0.7266, 0.992, 0.5023], ["Dy", 0.9409, 0.4769, 0.9122], ["O", 0.8875, 0.9875, 0.8178], ["Dy", 0.8971, 0.1138, 0.7521], ["O", 0.639, 0.8649, 0.8988], ["Dy", 0.0593, 0.9614, 0.8401], ["O", 0.7924, 0.4911, 0.6588], ["O", 0.5056, 0.5112, 0.6326], ["O", 0.7066, 0.6255, 0.5966], ["Dy", 0.1702, 0.325, 0.5628], ["N", 0.6032, 0.5979, 0.4785], ["O", 0.6805, 0.1226, 0.55], ["Dy", 0.6374, 0.1053, 0.6131], ["Dy", 0.5139, 0.2096, 0.5233], ["Dy", 0.4893, 0.0252, 0.7858], ["Dy", 0.4939, 0.5031, 0.5272], ["N", 0.1049, 0.1277, 0.9721], ["O", 0.3632, 0.0094, 0.737], ["O", 0.121, 0.4153, 0.9199], ["O", 0.8345, 0.1061, 0.6136], ["O", 0.9156, 0.2937, 0.9056], ["Dy", 0.9967, 0.978, 0.9458], ["O", 0.1989, 0.1771, 0.6956], ["Dy", 0.6052, 0.228, 0.702], ["Al", 0.6324, 0.4637, 0.7704], ["O", 0.6628, 0.3954, 0.7259], ["O", 0.8223, 0.8657, 0.5447], ["O", 0.6112, 0.1582, 0.7651], ["O", 0.0294, 0.8527, 0.6302], ["O", 0.5545, 0.3265, 0.8925], ["N", 0.2412, 0.0505, 0.6239], ["O", 0.8538, 0.7082, 0.7115], ["O", 0.961, 0.8597, 0.8877], ["O", 0.6391, 0.7446, 0.8232], ["Dy", 0.6565, 0.9067, 0.6973], ["O", 0.1836, 0.3701, 0.4978], ["O", 0.3405, 0.778, 0.7699], ["Al", 0.1217, 0.205, 0.7387], ["Dy", 0.1976, 0.5721, 0.5272], ["O", 0.3367, 0.484, 0.5654], ["Dy", 0.4982, 0.5121, 0.6973], ["O", 0.6685, 0.41, 0.8164], ["Al", 0.5821, 0.8558, 0.8509], ["O", 0.6997, 0.5979, 0.7697], ["O", 0.6054, 0.8626, 0.5164], ["O", 0.7816, 0.4354, 0.9503], ["Dy", 0.7149, 0.2762, 0.9265], ["Dy", 0.7899, 0.9792, 0.8807], ["O", 0.8306, 0.2034, 0.4903], ["N", 0.6386, 0.177, 0.9748], ["N", 0.3458, 0.9109, 0.4704], ["Dy", 0.2358, 0.2097, 0.8217], ["Dy", 0.7064, 0.7233, 0.9327], ["Dy", 0.8569, 0.3866, 0.7061], ["Dy", 0.9554, 0.8647, 0.6916], ["Dy", 0.0391, 0.6509, 0.8233], ["O", 0.0875, 0.644, 0.8884], ["O", 0.2674, 0.823, 0.8772], ["O", 0.8166, 0.9584, 0.9493], ["O", 0.833, 0.4092, 0.5608], ["O", 0.4657, 0.1514, 0.5889], ["Al", 0.3298, 0.0905, 0.5814], ["N", 0.5804, 0.0971, 0.472], ["O", 0.6284, 0.2746, 0.6352], ["Dy", 0.0157, 0.2717, 0.4769], ["Al", 0.9154, 0.2027, 0.8627], ["Dy", 0.4408, 0.3373, 0.6145], ["O", 0.5529, 0.0469, 0.6717], ["N", 0.1135, 0.6669, 0.4752], ["Dy", 0.6623, 0.2247, 0.8242], ["Dy", 0.9738, 0.7996, 0.5057], ["N", 0.6064, 0.6279, 0.9781], ["O", 0.0835, 0.0955, 0.465], ["Dy", 0.2099, 0.9398, 0.7634], ["O", 0.8784, 0.645, 0.5267], ["O", 0.9669, 0.0492, 0.6916], ["Dy", 0.7012, 0.7111, 0.5405], ["N", 0.3319, 0.582, 0.933], ["Dy", 0.4284, 0.8272, 0.5246], ["O", 0.5031, 0.677, 0.557], ["Dy", 0.3637, 0.9894, 0.6714], ["Dy", 0.2644, 0.72, 0.7068], ["Dy", 0.6997, 0.4437, 0.6053], ["O", 0.2892, 0.1721, 0.5388], ["O", 0.1325, 0.4971, 0.8126], ["O", 0.8579, 0.236, 0.8138], ["O", 0.4933, 0.5163, 0.7679], ["O", 0.2997, 0.1938, 0.8922], ["Dy", 0.3467, 0.9978, 0.8797], ["O", 0.0942, 0.9065, 0.5389], ["Dy", 0.7357, 0.58, 0.8381], ["Al", 0.9091, 0.1483, 0.6588], ["O", 0.0227, 0.2222, 0.6378], ["Al", 0.1662, 0.1779, 0.6432], ["O", 0.953, 0.4538, 0.4844], ["O", 0.5902, 0.8854, 0.7588], ["O", 0.642, 0.5989, 0.893], ["O", 0.8878, 0.9265, 0.4682], ["Al", 0.9271, 0.5039, 0.5341], ["N", 0.3104, 0.5351, 0.7152], ["O", 0.8069, 0.9474, 0.734], ["O", 0.4467, 0.3289, 0.687], ["O", 0.8755, 0.6568, 0.9262], ["N", 0.0671, 0.7929, 0.9588], ["O", 0.5832, 0.6973, 0.7014], ["O", 0.0633, 0.4944, 0.5581], ["Dy", 0.7671, 0.8721, 0.7896], ["O", 0.564, 0.3628, 0.5596], ["O", 0.8754, 0.7126, 0.7983], ["N", 0.7735, 0.86, 0.6486], ["O", 0.9073, 0.5124, 0.8494], ["Al", 0.9947, 0.7357, 0.9146], ["O", 0.4684, 0.1601, 0.839], ["O", 0.2672, 0.7196, 0.5618], ["Dy", 0.2353, 0.5141, 0.8789], ["Dy", 0.7375, 0.6723, 0.6587], ["O", 0.3187, 0.6265, 0.8315], ["N", 0.9894, 0.2819, 0.7395], ["Dy", 0.3891, 0.6469, 0.6056], ["Dy", 0.2088, 0.0199, 0.5051], ["O", 0.6545, 0.9779, 0.8315], ["Dy", 0.8505, 0.2262, 0.5549], ["Dy", 0.5117, 0.5041, 0.9286], ["O", 0.4419, 0.8775, 0.8361], ["O", 0.7625, 0.1582, 0.8775], ["Dy", 0.1175, 0.2371, 0.913], ["Al", 0.8406, 0.6319, 0.7547], ["O", 0.9863, 0.0814, 0.8902], ["Dy", 0.2523, 0.7616, 0.9346], ["O", 0.3025, 0.9414, 0.9454]]}, "structure_after_r2scan": {"lattice_angstrom": [[11.782, 0.0, 0.0], [0.0, 11.782, 0.0], [0.0, 0.0, 33.646]], "sites_fractional": [["Ga", 0.9861, 0.9959, 0.4319], ["In", 0.2913, 0.3261, 0.4451], ["Ga", 0.0251, 0.5375, 0.4431], ["In", 0.2425, 0.7606, 0.4386], ["Ga", 0.4702, 0.9922, 0.4416], ["In", 0.706, 0.2008, 0.4428], ["Ga", 0.5002, 0.5225, 0.4384], ["In", 0.6937, 0.6996, 0.4343], ["As", 0.1149, 0.3845, 0.3969], ["As", 0.3742, 0.1438, 0.3998], ["As", 0.1091, 0.8747, 0.391], ["As", 0.3831, 0.6386, 0.3931], ["As", 0.6111, 0.3706, 0.3996], ["As", 0.8743, 0.134, 0.3933], ["As", 0.6025, 0.8729, 0.3962], ["As", 0.8808, 0.6303, 0.3978], ["Ga", 0.0022, 0.2546, 0.3509], ["In", 0.2515, 0.0082, 0.353], ["Ga", 0.9948, 0.7481, 0.3501], ["In", 0.2518, 0.5025, 0.351], ["Ga", 0.4987, 0.2501, 0.3526], ["In", 0.7459, 0.9945, 0.3515], ["Ga", 0.4992, 0.7522, 0.3487], ["In", 0.7498, 0.4936, 0.3535], ["As", 0.1151, 0.125, 0.3064], ["As", 0.385, 0.375, 0.3064], ["As", 0.1151, 0.625, 0.3064], ["As", 0.385, 0.875, 0.3064], ["As", 0.6151, 0.125, 0.3064], ["As", 0.885, 0.375, 0.3064], ["As", 0.6151, 0.625, 0.3064], ["As", 0.885, 0.875, 0.3064], ["Ga", 0.0, 0.0, 0.2626], ["In", 0.25, 0.25, 0.2626], ["Ga", 0.0, 0.5, 0.2626], ["In", 0.25, 0.75, 0.2626], ["Ga", 0.5, 0.0, 0.2626], ["In", 0.75, 0.25, 0.2626], ["Ga", 0.5, 0.5, 0.2626], ["In", 0.75, 0.75, 0.2626], ["As", 0.1151, 0.375, 0.2189], ["As", 0.385, 0.125, 0.2189], ["As", 0.1151, 0.875, 0.2189], ["As", 0.385, 0.625, 0.2189], ["As", 0.6151, 0.375, 0.2189], ["As", 0.885, 0.125, 0.2189], ["As", 0.6151, 0.875, 0.2189], ["As", 0.885, 0.625, 0.2189], ["Ga", 0.0, 0.25, 0.1751], ["In", 0.25, 0.0, 0.1751], ["Ga", 0.0, 0.75, 0.1751], ["In", 0.25, 0.5, 0.1751], ["Ga", 0.5, 0.25, 0.1751], ["In", 0.75, 0.0, 0.1751], ["Ga", 0.5, 0.75, 0.1751], ["In", 0.75, 0.5, 0.1751], ["As", 0.1151, 0.125, 0.1313], ["As", 0.385, 0.375, 0.1313], ["As", 0.1151, 0.625, 0.1313], ["As", 0.385, 0.875, 0.1313], ["As", 0.6151, 0.125, 0.1313], ["As", 0.885, 0.375, 0.1313], ["As", 0.6151, 0.625, 0.1313], ["As", 0.885, 0.875, 0.1313], ["Ga", 0.002, 0.9973, 0.0886], ["In", 0.2549, 0.248, 0.0847], ["Ga", 0.0067, 0.4942, 0.0855], ["In", 0.2535, 0.7474, 0.0879], ["Ga", 0.4998, 0.996, 0.086], ["In", 0.7558, 0.2462, 0.0876], ["Ga", 0.5023, 0.4959, 0.0882], ["In", 0.7562, 0.7475, 0.0857], ["As", 0.13, 0.3789, 0.0347], ["As", 0.3944, 0.1238, 0.0399], ["As", 0.131, 0.8889, 0.0441], ["As", 0.3706, 0.6053, 0.0431], ["As", 0.6156, 0.3681, 0.0468], ["As", 0.8817, 0.1106, 0.0426], ["As", 0.6173, 0.8715, 0.0394], ["As", 0.8913, 0.6173, 0.039], ["Ga", 0.0399, 0.2054, 0.0094], ["In", 0.2509, 0.0255, 0.9912], ["Ga", 0.0261, 0.7482, 0.0071], ["In", 0.3028, 0.4609, 0.9816], ["Ga", 0.5162, 0.2457, 0.9943], ["In", 0.7189, 0.0264, 0.9921], ["Ga", 0.5299, 0.6957, 0.0125], ["In", 0.7316, 0.496, 0.9996], ["O", 0.3428, 0.9345, 0.5548], ["Al", 0.2948, 0.76, 0.822], ["O", 0.087, 0.067, 0.7656], ["Al", 0.4249, 0.2548, 0.8682], ["Dy", 0.3052, 0.4679, 0.78], ["Dy", 0.8839, 0.8992, 0.5979], ["O", 0.2293, 0.283, 0.7585], ["N", 0.3864, 0.4574, 0.4724], ["N", 0.4365, 0.3544, 0.9657], ["O", 0.3392, 0.3572, 0.8407], ["O", 0.7985, 0.1811, 0.6888], ["O", 0.0674, 0.2296, 0.8415], ["N", 0.3323, 0.7806, 0.6454], ["O", 0.8998, 0.4793, 0.752], ["O", 0.0297, 0.2067, 0.5385], ["Dy", 0.5262, 0.6929, 0.7657], ["O", 0.1413, 0.7883, 0.8068], ["N", 0.2486, 0.0054, 0.821], ["Dy", 0.2703, 0.334, 0.6879], ["Dy", 0.983, 0.3583, 0.7934], ["O", 0.1232, 0.8047, 0.7163], ["Dy", 0.1949, 0.8426, 0.5944], ["N", 0.2595, 0.2782, 0.623], ["Dy", 0.7343, 0.9734, 0.4996], ["Dy", 0.9417, 0.4602, 0.9086], ["O", 0.8921, 0.9658, 0.8133], ["Dy", 0.8991, 0.0916, 0.75], ["O", 0.6461, 0.8439, 0.895], ["Dy", 0.0633, 0.9428, 0.8366], ["O", 0.794, 0.4712, 0.6543], ["O", 0.5148, 0.488, 0.628], ["O", 0.7112, 0.6021, 0.5916], ["Dy", 0.1737, 0.3069, 0.5609], ["N", 0.6066, 0.5973, 0.4751], ["O", 0.6851, 0.0908, 0.55], ["Dy", 0.649, 0.0773, 0.6143], ["Dy", 0.5219, 0.1629, 0.5281], ["Dy", 0.4855, 0.0006, 0.782], ["Dy", 0.4999, 0.4842, 0.5236], ["N", 0.1031, 0.1196, 0.9685], ["O", 0.3641, 0.9829, 0.7306], ["O", 0.1208, 0.3994, 0.9149], ["O", 0.8424, 0.0827, 0.611], ["O", 0.9157, 0.2779, 0.9005], ["Dy", 0.0016, 0.9648, 0.9426], ["O", 0.1987, 0.1557, 0.6926], ["Dy", 0.605, 0.2047, 0.6992], ["Al", 0.6308, 0.4415, 0.7667], ["O", 0.6619, 0.3733, 0.7221], ["O", 0.8275, 0.8452, 0.5401], ["O", 0.608, 0.1339, 0.7615], ["O", 0.0286, 0.8267, 0.626], ["O", 0.5531, 0.3102, 0.8883], ["N", 0.2364, 0.0254, 0.6203], ["O", 0.8477, 0.6887, 0.707], ["O", 0.963, 0.8427, 0.8839], ["O", 0.64, 0.7243, 0.82], ["Dy", 0.6582, 0.8826, 0.6953], ["O", 0.1837, 0.3365, 0.4947], ["O", 0.3416, 0.761, 0.7661], ["Al", 0.1211, 0.1883, 0.7352], ["Dy", 0.2177, 0.5422, 0.5166], ["O", 0.3461, 0.4588, 0.5638], ["Dy", 0.4998, 0.4923, 0.6936], ["O", 0.6718, 0.3863, 0.812], ["Al", 0.5852, 0.8371, 0.8478], ["O", 0.6956, 0.5771, 0.7657], ["O", 0.6069, 0.8469, 0.5129], ["O", 0.7809, 0.4205, 0.9466], ["Dy", 0.7142, 0.2621, 0.9215], ["Dy", 0.7944, 0.9605, 0.8778], ["O", 0.8313, 0.1811, 0.4904], ["N", 0.6351, 0.1648, 0.9693], ["N", 0.3484, 0.9001, 0.4676], ["Dy", 0.2352, 0.1923, 0.8174], ["Dy", 0.7079, 0.7003, 0.9287], ["Dy", 0.8522, 0.3641, 0.7023], ["Dy", 0.9588, 0.8404, 0.688], ["Dy", 0.0378, 0.6329, 0.8201], ["O", 0.0889, 0.6281, 0.8845], ["O", 0.2621, 0.8117, 0.8727], ["O", 0.8221, 0.9555, 0.9459], ["O", 0.8413, 0.3889, 0.5568], ["O", 0.4711, 0.1151, 0.5916], ["Al", 0.332, 0.067, 0.5803], ["N", 0.5849, 0.0828, 0.47], ["O", 0.6342, 0.2523, 0.6307], ["Dy", 0.0173, 0.2507, 0.4762], ["Al", 0.916, 0.1842, 0.8586], ["Dy", 0.4458, 0.3144, 0.611], ["O", 0.5579, 0.0245, 0.6706], ["N", 0.1171, 0.6499, 0.4704], ["Dy", 0.6608, 0.2, 0.8205], ["Dy", 0.9789, 0.7796, 0.5024], ["N", 0.6045, 0.6121, 0.9746], ["O", 0.0899, 0.0796, 0.4621], ["Dy", 0.209, 0.9227, 0.758], ["O", 0.8827, 0.6248, 0.5224], ["O", 0.9698, 0.0246, 0.6884], ["Dy", 0.7043, 0.6927, 0.5365], ["N", 0.3332, 0.5705, 0.9287], ["Dy", 0.4295, 0.8048, 0.5214], ["O", 0.5089, 0.6543, 0.5535], ["Dy", 0.3684, 0.9664, 0.6658], ["Dy", 0.2717, 0.7024, 0.7029], ["Dy", 0.7048, 0.4223, 0.6016], ["O", 0.3048, 0.1529, 0.5374], ["O", 0.1286, 0.4806, 0.8064], ["O", 0.8584, 0.2123, 0.8091], ["O", 0.4915, 0.4931, 0.7642], ["O", 0.2977, 0.1769, 0.886], ["Dy", 0.3487, 0.9836, 0.875], ["O", 0.1013, 0.8858, 0.5344], ["Dy", 0.736, 0.5579, 0.8339], ["Al", 0.9133, 0.1262, 0.6566], ["O", 0.0242, 0.203, 0.6349], ["Al", 0.1667, 0.1552, 0.6403], ["O", 0.9567, 0.4354, 0.4793], ["O", 0.5904, 0.8625, 0.756], ["O", 0.6442, 0.5774, 0.8891], ["O", 0.8923, 0.9095, 0.4648], ["Al", 0.9353, 0.485, 0.5297], ["N", 0.3131, 0.516, 0.7091], ["O", 0.8091, 0.9249, 0.7305], ["O", 0.4501, 0.3076, 0.6821], ["O", 0.8776, 0.6393, 0.9216], ["N", 0.068, 0.7769, 0.9553], ["O", 0.5801, 0.676, 0.6981], ["O", 0.0759, 0.4739, 0.5505], ["Dy", 0.7685, 0.8511, 0.7866], ["O", 0.5622, 0.3296, 0.5518], ["O", 0.8737, 0.6899, 0.7938], ["N", 0.7644, 0.8403, 0.6424], ["O", 0.9081, 0.4936, 0.8454], ["Al", 0.9962, 0.7195, 0.9112], ["O", 0.47, 0.1421, 0.8349], ["O", 0.2765, 0.6947, 0.5542], ["Dy", 0.2365, 0.4994, 0.8756], ["Dy", 0.7321, 0.6518, 0.6541], ["O", 0.3139, 0.6107, 0.827], ["N", 0.9882, 0.2628, 0.735], ["Dy", 0.3908, 0.6207, 0.6007], ["Dy", 0.2141, 0.0061, 0.5036], ["O", 0.6573, 0.9587, 0.8278], ["Dy", 0.8561, 0.2046, 0.5548], ["Dy", 0.5107, 0.4889, 0.9256], ["O", 0.4446, 0.8584, 0.8332], ["O", 0.764, 0.1395, 0.8736], ["Dy", 0.1178, 0.2215, 0.9086], ["Al", 0.8361, 0.611, 0.7502], ["O", 0.9898, 0.064, 0.8859], ["Dy", 0.2512, 0.7505, 0.9307], ["O", 0.2934, 0.934, 0.9403]]}, "definitions": "The barrier for holes is the channel's valence edge less the insulator's, and that for electrons is the insulator's conduction edge less the channel's. By our own rule, the glass's valence edge passes over one filled level for every 20 anions, which in oxides usually puts it 0.2 to 0.7 eV under the highest, and with nitrogen can put it further. Its conduction edge passes over up to as many empty levels that are spread over fewer than ten atoms.", "run_times": ["r²SCAN and HSE06 on the channel's crystal in our DFT code (8 atoms): 279 s on 16 vCPUs (AMD EPYC).", "melt, quench and vibrations of the glass with PET-MAD, 6 runs (104 atoms): 2,412 to 2,528 s each on 4 vCPUs (AMD EPYC).", "r²SCAN relaxation of the glass in our DFT code, 6 runs (104 atoms): 136 to 326 s each on 16 vCPUs (AMD EPYC, Intel Xeon).", "levels of the glass in our DFT code, once with HSE06 and twice with dielectric-dependent PBE0, 6 runs (104 atoms): 237 to 625 s each on 16 vCPUs (AMD EPYC, Intel Xeon).", "melt and quench of the insulator on the channel with PET-MAD, 10 runs (241 atoms): 573 to 3,084 s each on 16 vCPUs (AMD EPYC, Intel Xeon).", "r²SCAN relaxation of the stack in our DFT code, 10 runs (241 atoms): 397 to 1,240 s each on 16 vCPUs (AMD EPYC, Intel Xeon)."]}